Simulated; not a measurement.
{"material": "amorphous Al₅₃B₂₆Na₁₂Si₉ oxide", "nominal_atomic_percent": {"Al": 21.86, "B": 10.72, "Na": 4.95, "O": 58.76, "Si": 3.71}, "how_its_cells_were_made": "The learned potential PET-MAD-S 1.6 cooled 6 melts of about 100 atoms (starting temperature 3400 to 4000 K) at 92 to 110 K/ps, with its pressure corrected to DFT's, to 45% of their starting temperature, and then to 300 K in a few ps. VASP, in r²SCAN+rVV10 without spin, then relaxed each glass's atoms and volume at 0 K. Springs kept the hot anions from pairing. So fast a quench leaves more disorder than a real glass has, and the composition may really crystallise or unmix.", "cell": "Number 4 of 6. One cell's values scatter about the glass's.", "atoms_in_the_cell": {"Al": 21, "B": 10, "Na": 5, "O": 57, "Si": 4}, "structure": {"method": "A learned potential's quench, last relaxed in r²SCAN+rVV10 by our DFT code.", "cubic_cell_side_angstrom": 10.319, "positions_angstrom": {"Al": [[7.23, 7.97, 0.72], [5.2, 6.09, 8.74], [2.59, 5.73, 6.93], [6.22, 0.48, 6.77], [0.32, 2.29, 9.73], [9.53, 8.2, 3.24], [8.07, 4.97, 7.57], [2.59, 1.35, 8.72], [6.9, 7.92, 7.73], [7.45, 6.66, 5.23], [4.07, 8.95, 1.55], [1.63, 7.02, 2.23], [4.58, 7.51, 5.75], [3.22, 0.54, 6.09], [7.02, 4.94, 10.21], [5.16, 0.68, 3.77], [0.2, 10.22, 5.62], [4.74, 6.04, 1.81], [6.3, 8.68, 3.23], [0.26, 6.24, 4.86], [8.5, 0.67, 3.43]], "B": [[7.03, 2.4, 0.82], [9.05, 6.16, 9.97], [2.85, 8.91, 7.39], [1.14, 3.77, 3.66], [1.53, 10.02, 0.37], [5.85, 4.86, 4.2], [0.93, 7.75, 7.03], [0.85, 4.2, 1.41], [1.98, 2.99, 7.19], [0.09, 8.09, 0.22]], "Na": [[1.72, 0.98, 2.87], [9.11, 10.04, 8.23], [5.23, 3.42, 6.76], [3.28, 4.18, 10.19], [8.53, 4.2, 3.15]], "O": [[8.96, 6.8, 4.37], [7.24, 9.42, 7.0], [1.8, 0.39, 5.13], [4.29, 1.91, 2.9], [4.57, 9.44, 3.2], [0.13, 7.9, 1.57], [7.91, 8.34, 2.48], [6.83, 0.08, 3.72], [2.55, 10.13, 7.89], [0.66, 9.19, 9.98], [7.97, 6.66, 6.95], [8.12, 9.42, 0.09], [7.52, 1.37, 1.61], [3.66, 8.97, 6.3], [6.77, 5.04, 5.2], [9.51, 9.69, 4.27], [3.82, 2.01, 9.71], [9.15, 1.44, 9.85], [0.76, 6.49, 6.54], [6.49, 4.79, 8.43], [8.65, 2.19, 4.33], [8.87, 3.78, 6.61], [1.11, 5.48, 1.69], [5.67, 7.84, 1.65], [7.38, 3.67, 1.06], [5.33, 5.53, 0.19], [0.37, 4.61, 4.34], [6.59, 7.49, 9.38], [7.11, 1.93, 6.52], [1.51, 1.01, 10.22], [3.41, 6.3, 5.5], [2.16, 7.77, 7.75], [8.12, 6.29, 0.67], [3.62, 5.45, 8.33], [2.37, 3.3, 4.03], [2.36, 9.61, 1.33], [5.36, 7.18, 7.28], [5.93, 5.6, 3.08], [0.23, 8.84, 6.75], [8.83, 5.06, 9.2], [1.83, 4.18, 6.7], [6.1, 7.76, 4.78], [1.2, 2.41, 8.21], [6.3, 2.04, 10.06], [0.78, 3.76, 0.14], [5.24, 0.53, 8.2], [9.66, 0.38, 2.0], [0.95, 7.46, 3.8], [3.31, 7.23, 1.79], [0.66, 3.27, 2.44], [3.08, 2.13, 7.0], [4.88, 10.06, 0.39], [4.91, 3.88, 4.44], [3.76, 4.49, 2.1], [9.66, 1.16, 6.48], [4.89, 0.78, 5.51], [9.95, 7.13, 9.66]], "Si": [[3.83, 3.42, 3.29], [5.09, 0.99, 9.73], [8.66, 0.48, 0.74], [8.6, 2.3, 5.99]]}}, "density": {"method": "The volume that VASP's r²SCAN+rVV10 gave after the learned potential's quench.", "known_error": "It was 4% from the measured density (root mean square) in 45 oxide glasses and dense films.", "g_per_cm3": 2.74}, "thermal_conductivity": {"method": "Calculated by the harmonic theory of Allen and Feldman, in r²SCAN+rVV10 without spin, by our plane-wave PAW DFT code. That relaxed the cell's atoms again at its volume, to 0.003 eV/Å, and found its force constants by perturbation theory, at 500 eV and Γ. They were interpolated to 4×4×4 wavevectors, with the long-ranged forces of the Born charges. A mode's diffusivity sums its couplings to the others by the heat flux, and we gave that sum's delta function a Gaussian's standard deviation of 1.6 meV, which is four spacings of the lower half of the modes. The modes have Bose–Einstein statistics, and the structure is frozen at every temperature. Anharmonicity, the long free paths of sound waves, any electrons' heat and a film's interfaces are left out.", "known_error": "It usually reads low, and it failed its check on films. For about 55 bulk oxide glasses at room temperature, it gave a median 0.8 of the measured value, and 0.65 to 1.1 for eight in ten. About a quarter of those were measured as diffusivities, which we multiplied by our own heat capacities. For 19 oxide and nitride films the median was 0.8 too, but that range was 0.5 to 1.6, and it predicted the changes between one laboratory's films no better than assuming none. In–Zn and In–Ga–Zn oxides read 0.45 to 0.75, and no oxide of Hf or Zr could be checked. Other temperatures are nearly unchecked, and the cold values can be much lower still, as Si₃N₄'s was at 100 K.", "at_300_k_w_per_m_k": 0.977, "along_x_y_and_z_at_300_k_w_per_m_k": [0.959, 1.02, 0.951], "by_temperature_w_per_m_k": {"100 K": 0.445, "150 K": 0.645, "200 K": 0.792, "250 K": 0.899, "300 K": 0.977, "400 K": 1.08, "500 K": 1.14, "600 K": 1.18}}, "dielectric_response": {"method": "Perturbation theory in r²SCAN+rVV10 by our DFT code, on a shifted 2×2×2 mesh, with the ions' part from the harmonic modes at Γ. One soft mode can dominate that part in a cell.", "known_error": "These weren't themselves checked against measurements. In 356 oxide cells both constants were a median 2% above those of a method in VASP, whose static constant erred by about 25% against measured oxides. That one was 1.6 to 1.8 times too high for five of nine films with much La or Zr, and only 0.4 to 0.6 of the four highest measured constants, those of Nb₂O₅, SrTa₂O₆, LaLuO₃ and a bismuth borate.", "electronic_dielectric_constant": 2.54, "static_dielectric_constant": 6.37, "mean_born_charges_e": {"Al": 2.71, "B": 2.13, "Na": 1.12, "O": -1.69, "Si": 3.06}}, "run_times": ["r²SCAN+rVV10 relaxation, perturbation theory with a field and Allen–Feldman sums in our DFT code (97 atoms): 312 s on 16 vCPUs (AMD EPYC)."]}